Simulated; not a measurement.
{"formula": "NaTlHg2Cl8", "space_group": "P-1", "property": "Bader charges", "method": {"name": "r²SCAN+rVV10, with Bader's analysis of the density", "program": "our DFT code", "known_error": "In our tests on over 100 crystals, our DFT code's and VASP's mean charges of an element differed by 0.01 e in the median, and by about 0.3 e at most, in perchlorates, where our DFT code's match a calculation with all the electrons."}, "notes": ["Sites are numbered by element in the order of the structure's list, and are given only where an element's atoms differ by 0.05 e or more.", "A Bader charge is not an oxidation state: in a salt it's usually smaller, and in an alloy it also counts how the atoms share the space.", "Our own script averages the atoms' charges, and gives any maximum of the density on a bond between two like atoms of a non-metal or metalloid to those atoms.", "The values leave out spin–orbit coupling.", "The remaining notes are on the crystal's structure and ground state.", "The gap of a halide in r²SCAN+rVV10 is typically 25 to 35% too narrow, by our tests."], "structure": {"cell": {"a": 6.234, "b": 6.609, "c": 7.901, "alpha": 93.76, "beta": 99.74, "gamma": 91.46}, "sites": [["Na", "1a", 0, 0, 0], ["Tl", "1b", 0, 0, 0.5], ["Hg", "2i", 0.4855, 0.4998, 0.7528], ["Cl", "2i", 0.2306, 0.8544, 0.2906], ["Cl", "2i", 0.2529, 0.8741, 0.7582], ["Cl", "2i", 0.2409, 0.3645, 0.5042], ["Cl", "2i", 0.2478, 0.3685, 0.0135]], "relaxed_in": "r²SCAN+rVV10", "starting_structure": "a calculated one from the Alexandria database"}, "values": {"mean_charges_e": {"Na": 0.88, "Tl": 1.39, "Hg": 0.94, "Cl": -0.52}, "charges_of_unlike_sites_e": {"Cl1": -0.56, "Cl2": -0.57, "Cl3": -0.46, "Cl4": -0.49}, "mean_basin_volumes_Å3": {"Na": 9.3, "Tl": 18.2, "Hg": 21.6, "Cl": 31.0}}, "ground_state": {"method": "r²SCAN+rVV10", "program": "our DFT code", "energy_above_hull_meV_per_atom": 23, "magnetic_order": "none"}, "run_times": {"this_property": ["Our DFT code, r²SCAN+rVV10 single point with Bader charges (12 atoms, 120 k-points): 10 s on 16 vCPUs (AMD EPYC)."]}}